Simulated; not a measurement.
{"material": "amorphous Si₆₈Nb₂₇La₅ oxide", "family": "optical oxide films and glasses", "design": {"base": "Si", "second": "Nb", "second_percent": 27, "third": "La", "third_percent": 5, "fourth": null, "fourth_percent": 0}, "nominal_atomic_percent": {"La": 1.61, "Nb": 8.68, "O": 67.85, "Si": 21.86}, "method": "One cell of this glass, which learned potentials quenched from the melt and DFT then relaxed. One cell's values scatter about the glass's. Springs kept the hot anions from pairing. So fast a quench leaves more disorder than a real glass has, and the composition may really crystallise or unmix. VASP then calculated the cells in r²SCAN+rVV10 at one k-point, without spin. A cell counts as relaxed if no force is over 0.15 eV/Å. A learned potential proposes how the ions follow a strain or a field, and directions in which it slides are pinned. That can leave one cell's modulus a fifth too high. The moduli are Voigt's averages, an upper bound. Neighbours are counted within 1.32 times the cation's usual distance to its three nearest anions, and their means are over the cations. The mean bond length averages each kind of bond's median. The formation energy is from the elements' crystals and molecules, whose runs had their own cutoff and k-meshes, with no correction. The electrons' responses are plain r²SCAN's. The spectrum is of independent electrons on a finer mesh, with the empty bands raised by HSE06's shift. Tauc's line is fitted where α is 30,000 to 200,000 per cm, and no gap is given where it ends well below the cells' lowest transitions. The index is at 633 nm, from ε∞ in a finite field, with that spectrum's dispersion.", "check_against_measurements": {"summary": "Against measurements on dense films and bulk glasses of oxides and oxynitrides, this method's mean error, and its root-mean-square error in a change, were: density 1% low and 5% (45 cases); Young's modulus 18% low and 21% (29 cases); index 1% high and 3% (34 cases); dielectric constant κ 3% low and 37% (76 cases); Tauc gap 13% low and 23% (31 cases, and 1 with no value). Over amorphous materials of all sorts, they were 1% high and 2% for 50 bond lengths, and 1% high and 13% for 53 coordination numbers. No formation energy or thermal conductivity was compared.", "properties": {"density": {"bar": "met", "least_change_taken_as_resolved": "12%"}, "Young's modulus": {"bar": "missed, with an error in a change of 21% (23% among films), against a bar of 11% and 64% for predicting no change", "least_change_taken_as_resolved": "26%"}, "refractive index": {"bar": "missed, with an error in a change of 4.1% among films, against a bar of 3.5% and 19% for predicting no change", "least_change_taken_as_resolved": "7%"}, "dielectric constant κ": {"bar": "missed, with an error in a change of 37% (45% among films), against a bar of 15% and 90% for predicting no change", "least_change_taken_as_resolved": "57%"}, "Tauc gap": {"bar": "missed, with an error in a change of 23%, against a bar of 9% and 39% for predicting no change", "least_change_taken_as_resolved": "26%"}, "mean bond length": {"bar": "missed, with an error in a change of 2.7% among films, against a bar of 2% and 22% for predicting no change", "least_change_taken_as_resolved": "4%"}, "mean coordination number": {"bar": "missed, with an error in a change of 13% (15% among films), against a bar of 10% and 69% for predicting no change", "least_change_taken_as_resolved": "17%"}}}, "atoms_in_the_cell": {"La": 1, "Nb": 9, "O": 68, "Si": 22}, "density_g_per_cm3": 2.645, "youngs_modulus_gpa": 36.386, "mean_coordination": 4.25, "mean_bond_length_angstrom": 1.746, "formation_energy_ev_per_atom": -2.916, "static_dielectric_constant": 5.963, "refractive_index": 1.6, "tauc_gap_ev": 4.784, "bulk_modulus_gpa": 19.359, "shear_modulus_gpa": 15.33, "electronic_dielectric_constant": 2.495, "hse06_gap_between_levels_at_gamma_ev": 4.752, "failures": [], "structure_from_the_learned_potential": {"cubic_cell_side_angstrom": 11.952, "positions_angstrom": {"La": [[10.297, 11.853, 4.862]], "Nb": [[7.609, 9.288, 4.124], [11.797, 7.243, 10.66], [6.763, 0.606, 5.568], [0.949, 0.438, 7.271], [9.356, 8.401, 0.953], [10.388, 5.087, 1.535], [2.647, 8.797, 0.596], [0.426, 2.658, 10.109], [3.6, 2.489, 6.026]], "O": [[11.578, 1.279, 6.482], [6.514, 7.853, 4.828], [8.32, 1.394, 5.68], [1.622, 4.344, 4.141], [7.332, 11.315, 10.195], [8.46, 5.145, 7.94], [5.562, 8.805, 7.894], [6.482, 6.577, 9.027], [3.654, 7.799, 1.539], [5.354, 1.836, 6.245], [2.5, 9.107, 4.767], [11.881, 10.878, 7.951], [10.261, 8.808, 7.52], [6.352, 3.925, 8.819], [8.474, 9.626, 11.749], [3.114, 4.315, 6.357], [7.994, 10.997, 4.762], [11.576, 10.504, 3.551], [4.931, 11.091, 8.995], [11.579, 5.842, 0.349], [3.816, 10.34, 6.714], [1.994, 1.912, 4.96], [3.768, 11.34, 4.25], [10.282, 1.242, 3.172], [3.942, 3.008, 4.131], [1.506, 9.818, 1.708], [11.15, 3.343, 1.758], [7.745, 8.852, 9.37], [1.517, 7.663, 11.461], [10.093, 7.669, 11.139], [6.292, 1.385, 9.033], [3.681, 10.192, 11.727], [8.133, 5.902, 4.833], [6.224, 5.592, 6.608], [7.952, 2.625, 10.615], [10.326, 5.281, 3.506], [5.94, 9.998, 3.461], [11.043, 8.965, 1.447], [6.353, 11.117, 6.803], [0.121, 8.459, 5.791], [0.134, 0.997, 1.175], [8.522, 2.604, 8.043], [0.683, 1.121, 9.238], [9.409, 8.805, 5.001], [9.126, 6.635, 1.445], [5.092, 0.427, 11.23], [1.6, 11.306, 5.844], [2.075, 2.486, 2.231], [4.716, 11.595, 1.759], [2.643, 1.475, 7.347], [9.514, 1.62, 0.66], [10.607, 2.866, 10.651], [9.79, 10.446, 9.545], [1.467, 2.678, 11.638], [2.684, 0.569, 0.458], [1.22, 3.972, 9.031], [10.808, 3.915, 8.159], [11.854, 6.153, 9.098], [10.381, 6.532, 5.929], [11.905, 8.841, 9.615], [2.062, 6.651, 5.217], [9.632, 4.017, 5.849], [0.677, 5.068, 6.655], [9.091, 4.225, 0.399], [0.636, 7.98, 3.31], [6.03, 0.628, 3.809], [7.745, 7.621, 7.011], [8.33, 9.057, 2.431]], "Si": [[8.354, 10.076, 10.205], [7.297, 2.629, 9.129], [6.835, 5.291, 8.11], [0.199, 9.399, 2.597], [7.117, 6.707, 5.79], [2.364, 2.932, 3.736], [9.668, 5.409, 4.977], [2.933, 10.521, 5.372], [5.912, 0.063, 9.884], [10.484, 8.155, 6.04], [5.162, 10.339, 7.581], [10.963, 9.751, 8.646], [6.887, 8.002, 8.344], [5.09, 11.357, 3.29], [10.737, 1.75, 1.761], [1.891, 5.097, 5.568], [1.316, 8.015, 4.788], [4.054, 11.681, 0.304], [0.168, 4.867, 8.145], [9.347, 3.876, 7.44], [9.234, 2.817, 11.561], [1.604, 1.636, 0.955]]}}, "structure_relaxed_by_dft": {"cubic_cell_side_angstrom": 11.896, "positions_angstrom": {"La": [[10.29, 11.775, 4.9]], "Nb": [[7.569, 9.261, 4.091], [11.772, 7.217, 10.577], [6.771, 0.619, 5.557], [0.95, 0.496, 7.242], [9.325, 8.368, 0.912], [10.354, 5.041, 1.515], [2.676, 8.73, 0.593], [0.397, 2.665, 10.059], [3.625, 2.487, 6.031]], "O": [[11.524, 1.368, 6.485], [6.464, 7.819, 4.783], [8.334, 1.394, 5.708], [1.634, 4.294, 4.089], [7.303, 11.313, 10.123], [8.433, 5.111, 7.916], [5.507, 8.745, 7.833], [6.463, 6.558, 8.996], [3.659, 7.743, 1.578], [5.386, 1.842, 6.244], [2.48, 9.088, 4.714], [11.779, 10.868, 7.855], [10.217, 8.753, 7.512], [6.305, 3.916, 8.781], [8.398, 9.604, 11.697], [3.131, 4.324, 6.313], [7.975, 10.964, 4.736], [11.57, 10.463, 3.548], [4.89, 11.025, 8.958], [11.513, 5.782, 0.278], [3.758, 10.298, 6.691], [1.981, 1.894, 5.004], [3.757, 11.34, 4.261], [10.213, 1.199, 3.184], [3.936, 2.922, 4.128], [1.538, 9.775, 1.681], [11.091, 3.282, 1.736], [7.7, 8.856, 9.298], [1.538, 7.61, 11.402], [10.059, 7.657, 11.058], [6.213, 1.392, 8.963], [3.756, 10.099, 11.682], [8.098, 5.862, 4.795], [6.19, 5.562, 6.574], [7.855, 2.599, 10.597], [10.308, 5.238, 3.491], [5.908, 9.992, 3.438], [10.997, 8.974, 1.41], [6.315, 11.053, 6.762], [0.123, 8.409, 5.761], [0.085, 0.913, 1.159], [8.487, 2.572, 8.046], [0.686, 1.112, 9.217], [9.358, 8.766, 4.996], [9.121, 6.612, 1.434], [5.059, 0.451, 11.18], [1.555, 11.281, 5.807], [2.053, 2.333, 2.256], [4.647, 11.618, 1.77], [2.669, 1.493, 7.363], [9.417, 1.57, 0.67], [10.513, 2.843, 10.605], [9.755, 10.434, 9.51], [1.405, 2.657, 11.611], [2.613, 0.501, 0.381], [1.235, 3.979, 9.002], [10.775, 3.879, 8.141], [11.802, 6.163, 8.991], [10.327, 6.483, 5.924], [11.896, 8.85, 9.581], [2.06, 6.617, 5.164], [9.593, 3.974, 5.827], [0.668, 5.001, 6.58], [9.02, 4.192, 0.433], [0.622, 7.934, 3.265], [6.031, 0.671, 3.803], [7.71, 7.583, 6.965], [8.319, 9.025, 2.424]], "Si": [[8.314, 10.064, 10.153], [7.235, 2.615, 9.101], [6.809, 5.271, 8.077], [0.217, 9.371, 2.561], [7.075, 6.673, 5.739], [2.351, 2.854, 3.735], [9.633, 5.365, 4.951], [2.889, 10.5, 5.342], [5.862, 0.078, 9.83], [10.432, 8.106, 6.029], [5.117, 10.286, 7.536], [10.925, 9.729, 8.609], [6.85, 7.977, 8.294], [5.066, 11.364, 3.285], [10.652, 1.694, 1.758], [1.895, 5.06, 5.51], [1.31, 7.979, 4.742], [4.027, 11.619, 0.293], [0.185, 4.847, 8.085], [9.313, 3.831, 7.418], [9.151, 2.785, 11.528], [1.552, 1.561, 0.939]]}}, "run_times": ["melt and quench on the learned potential PET-MAD-S 1.6 (with VASP's single points, to correct its pressure), 6 runs (96 to 100 atoms): 4,850 to 5,564 s each on 4 vCPUs (AMD EPYC, Intel Xeon).", "r²SCAN+rVV10 relaxation in VASP, 6 runs (96 to 100 atoms): 460 to 1,530 s each on 16 vCPUs (AMD EPYC, Intel Xeon).", "r²SCAN response to a field in VASP, 4 runs (96 to 100 atoms): 2,442 to 6,487 s each on 16 vCPUs (AMD EPYC).", "r²SCAN response to a field in VASP (again, by damped steps, as the Born charges had missed their sum rule), 3 runs (99 to 100 atoms): 1,893 to 5,997 s each on 16 vCPUs (AMD EPYC, Intel Xeon).", "r²SCAN+rVV10 force constants in VASP, 4 runs (96 to 100 atoms): 515 to 1,089 s each on 16 vCPUs (AMD EPYC).", "r²SCAN+rVV10 elastic constants in VASP, 6 runs (96 to 100 atoms): 871 to 1,275 s each on 16 vCPUs (AMD EPYC, Intel Xeon).", "HSE06 levels in VASP, 4 runs (96 to 100 atoms): 202 to 376 s each on 16 vCPUs (AMD EPYC, Intel Xeon).", "r²SCAN optical spectrum in VASP, 4 runs (96 to 100 atoms): 651 to 1,200 s each on 16 vCPUs (AMD EPYC)."]}